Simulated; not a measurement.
{"formula": "CsTa3O6(SeO3)2", "space_group": "P-3m1", "property": "point defect", "of": {"defect": "Ba on Cs's site"}, "method": {"name": "HSE06 supercell at one k-point, with the atoms held where r²SCAN left them after a search in PBEsol, and corrected for its size", "program": "VASP 6.6.1, with our DFT code for the band gap and the permittivities, and pydefect 0.10.1 for the correction"}, "notes": ["Charges from +1 to −1 were calculated, in a supercell of 54 atoms whose images lie 9.6 Å apart. There, at one mean-value k-point, away from Γ, VASP relaxed eleven defect structures with PBEsol, and then, with r²SCAN, the best at each charge that the defect held. A relaxation stops, often at its first step in the second functional, once it is predicted to gain under 4 meV more in the first or 8 meV in the second, and that gain is counted. One that runs out of steps may have up to 50 meV left. The size correction (after Kumagai and Oba) uses a static permittivity of 8 to 61 by axis.", "Only the nearest neighbours are listed, so longer bonds may be left out.", "A shallow level's depth isn't the hybrid's own, since the model takes its mass and permittivity from the study in r²SCAN. In such a compound of Ta, HSE06's gap may be too wide as well as too narrow, and the levels' depths err with it.", "The remaining notes are on the crystal's structure and ground state.", "In a wide-gap oxide of Ti, V, Nb, Ta, Mo or W, the gap in r²SCAN is typically 0 to 15% below the measured edge of absorption, by our tests."], "caution": "Some of these results are doubtful; see the notes after them.", "values": {"host_band_gap_eV": 4.14, "stable_charges": [1, 0], "transition_levels": [{"charges": "+1/0", "above_valence_band_eV": 4.13, "below_conduction_band_eV": 0.01, "kind": "shallow donor"}]}, "structure": {"cell": {"a": 5.549, "c": 10.662}, "sites": [["Cs", "1a", 0, 0, 0], ["Ta", "1b", 0, 0, 0.5], ["Ta", "2d", "1/3", "2/3", 0.3016], ["Se", "2d", "1/3", "2/3", 0.7501], ["O", "6i", 0.1658, 0.8342, 0.3918], ["O", "6i", 0.4925, 0.5075, 0.8233]], "relaxed_in": "r²SCAN", "starting_structure": "a measured one from the Crystallography Open Database"}, "ground_state": {"method": "r²SCAN", "program": "our DFT code", "energy_above_hull_meV_per_atom": 0, "magnetic_order": "none"}, "notes_on_the_results": {"notes": ["VASP then ran HSE06 on two of the defect's structures and on the perfect cell, with the atoms held. Those are the states that were stable in r²SCAN or might become so, and the hybrid hasn't tested any other charge. The valence-band top is the perfect cell's highest level, moved by r²SCAN's step from its k-point to the true top, and the gap of 4.1 eV is HSE06's by our DFT code. These values leave out spin–orbit coupling, which narrows the ground state's gap by 0.08 eV.", "As the Fermi level rises through the gap, the defect's charge goes from +1 to 0. (+1/0) is shallow: no deeper state of its electron was found, and a hydrogen-like model with a calculated band mass of 0.94 free-electron masses binds it by roughly 0.013 eV. No negative state was found to be stable in the gap.", "Counting from the valence-band top, the study from r²SCAN's energies, in the same gap, has (+1/0) shallow, about 0.013 eV from the conduction-band bottom by a hydrogen-like model.", "At a charge of +1, it has 12 O at 2.97 to 3.59 Å, where Cs had 12 O at 3.35 Å, and lies 0.4 Å off the site.", "In HSE06 some of the charge is in a band at a charge of 0, so that state is left out.", "At a charge of −1 the extra electrons spread widely from each of the search's usual starting structures that settled in PBEsol, whose conduction band lies too low. A DX centre isn't ruled out.", "These further numbers aren't settled. A state at a charge of 0 isn't counted, since some of the charge is in a band. If it is counted, then by HSE06's own states, at +1 and 0, (+1/0) lies 0.03 eV inside the conduction band. The energy of so spread an electron depends on the cell. At its one k-point, the perfect crystal's lowest empty level lies 0.10 eV above the conduction-band bottom, and the electron gains up to 0.15 eV by exchange with itself."], "on_the_method": {"known_error": "Twenty donors' levels were 0.13 eV from measured ones on average, but the eight deeper than 0.1 eV were 0.3 off and the worst 1.2."}}, "run_times": {"this_property": ["Our DFT code, r²SCAN single point (18 atoms, 48 k-points): 10 s on 4 vCPUs (Intel Xeon).", "Our DFT code, HSE06 single point with band energies (18 atoms, 36 k-points, bands at 1 k-point): 47 s on 16 vCPUs (AMD EPYC).", "Our DFT code, r²SCAN single point with band energies (18 atoms, 81 k-points, bands at 4 k-points): 12 s on 4 vCPUs (Intel Xeon).", "Our DFT code, r²SCAN DFPT Γ-point phonons, permittivity and Born charges with their ground state (18 atoms, 48 k-points, further k-points of its own for the field's response): 40 s on 16 vCPUs (AMD EPYC).", "pydefect, finite-size charge corrections, 14 runs: 2 to 3 s each on 4 vCPUs (AMD EPYC), summing to 33 s.", "Its runs, timed or not, include those on the perfect crystal, and the semilocal search for the defect's structures."]}}